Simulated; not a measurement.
{"what": "the N 1s and Ga 2p XPS lines at a defect", "defect": "interstitial H", "place": "5.3 Å into the GaN from interface 1, the Ga face, (0001), of GaN under Al₀.₂₅Ga₀.₇₅N", "stack": "Al₀.₂₅Ga₀.₇₅N on GaN(0001)", "series": ["XPS lines: interstitial H in a stack of Al₀.₂₅Ga₀.₇₅N on GaN(0001), by its depth at interface 1, the Ga face, (0001), of GaN under Al₀.₂₅Ga₀.₇₅N"], "model": "The clean cell has 320 atoms and is 12.7 × 11.0 Å in the plane. It repeats 13 Å of GaN and 13 Å of Al₀.₂₅Ga₀.₇₅N, with no vacuum. The cell is a coherent (0001) superlattice of 13 Å of GaN and 13 Å of Al₀.₂₅Ga₀.₇₅N, with GaN's r²SCAN lattice constant in the plane (a = 3.184 Å). The Al₀.₂₅Ga₀.₇₅N is stretched by 0.7%. An alloy is ordered, so that each site's four neighbours have their sublattice's mean composition, and its band edges differ somewhat from a random one's. The stack has no carriers to screen its interfaces' polarisation charges, so each layer has a field, and there is no electron gas. It was built from the ideal lattices, and r²SCAN relaxed its atoms and its period.", "method": "XPS binding energies by ΔSCF in VASP 6.6.1, with plane waves to 420 eV and PAW potentials, in the screened hybrid HSE06, the meta-GGA r²SCAN and the GGA PBEsol, each self-consistent. A binding energy is the total energy with one core electron taken from one atom, less the ground state's, with the atoms held. The valence electrons relax about the hole. The hole is spherical and has no spin, and the other core electrons are frozen, so there are no multiplets, spin–orbit splittings, satellites or widths. The structures were relaxed beforehand in our DFT code's HSE06. The runs have the one k-point (¼, ¼, ¼). The electron leaves the cell, and the hole's periodic images are removed by this study's own solution of Komsa and Pasquarello's model, with the layers' calculated optical permittivities. That leaves a lone hole at its nearest interface, with the thick layer on each side going on for ever, and with any layer of under 8.5 Å between them as it is. No layer has free carriers. The defect has the lowest form that a search found near its site, from starts that were built by rule or proposed by learned potentials. It's named as it was built, and its bonds show what it became. Only a few of the added and near atoms have a hole. Most near ones were picked for a bond to an added atom or for the largest change of their potential in our DFT code, so they aren't typical. Each charge has the spin that a search for lower electronic states found in our DFT code, and keeps it with the hole. Of the charges that stayed at the defect, those given are up to three that HSE06 has lowest as the Fermi level crosses the gap of GaN, with the one at its top, and the neutral one of a bare O vacancy. None under −4 was tried, and those over +4 only for some impurities and added protons. The defect's own images are removed by that model too, with static permittivities, and its cell is lined up with the clean stack at the far atoms. The PAW files are Al_GW, Ga_d, H and N. VASP's warning from BRMIX comes once, as a charged cell's run starts from neutral atoms' densities, and is harmless there. Where mixing didn't settle, a run went on by direct minimisation, and any error from FEXCP is that first try's.", "known_errors": "Against measurements, this study's HSE06 values (r²SCAN's at metals) were off on average by 0.32 eV (28.4%) in 55 shifts of atoms at interfaces or defects (with the right sign in 50 of the 51 of 0.3 eV or more), 0.33 eV (12.1%) in 16 shifts between layers (with the right sign in 16 of the 16 of 0.3 eV or more) and 0.42 eV (42% of a typical shift of 1 eV) in 38 lines counted from another element's or from a metal's Fermi level. Our marks are 25% with nine right signs in ten for each of the first two groups, and 0.5 eV for the third. By those, the first misses. Without GeO₂'s values, whose miss led us to change Ge's PAW file, the first group was 0.29 eV (26.6%) off, and the first misses. 49 more measured values have no calculated one. A measured peak's assignment to a bonding is itself often inferred, and some were measured on another shell, as Ga's and Ge's 3d. Of the shifts in the first two groups, Ga's 6 were 0.39 eV (55%) off, too small. As a test of the frozen core, HSE06's shifts between gas molecules were set against all-electron ΔSCF in PySCF: N 1s was, on average over 5 shifts, 0.07 eV (2%) off; Ga 2p was, on average over 2 shifts, 0.08 eV (5%) too large. In r²SCAN, a cell of twice the area moved six shifts in three clean stacks by up to 0.04 eV (4% of a shift of 1 eV), and a 4 × 4 mesh of k-points by up to 0.01. A shift between two layers includes this model's interface dipole. Its error can only be judged from the band offsets, which have the functional's own error too. Over this study's defects the size checks average 0.02, 0.03 and 0.07 eV at charges 0, ±1 and ±2 (about 9, 3 and 6% of the initial-state changes), though far-reaching forms have none. At ±3 and ±4, where few have one, the correction for the defect's images averages 0.4 eV (25%). No higher charge has one, so those are the least sure. ", "conventions": "A shift is positive where the binding energy is higher, and counts from a layer's mean line in the clean stack: N 1s and Ga 2p from that of the GaN. A mean line is that of the layer's regular inner atoms, with their mean initial state and the mean screening of up to three of them. A shift's initial-state part is that of the core's Kohn–Sham level in the ground state, and its final-state part is the rest, which comes from how the hole is screened. Each binding energy is calculated as a difference from the same line in a gas, and put on an absolute scale by the measured N 1s at 405.56 eV in NH₃ (as given in Huang, J. Chem. Theory Comput., 20, 7990, 2024). A shift uses no measured value. The valence edge of GaN is its bulk's, at the layer's middle in the clean stack, in each functional's own bands, and a crystal's includes spin–orbit coupling. Its distance from this cell's last filled level is our DFT code's, with r²SCAN's for PBEsol. A measurement from the Fermi level is higher by that level's height over the edge. An IAO charge is an atom's charge in our DFT code's intrinsic atomic orbitals, in HSE06, without the hole. Atoms keep their numbers in the clean stack. A depth counts from the plane that divides two layers, which an interface's own atoms can lie on either side of. Interface 1 is the Ga face, (0001), of GaN under Al₀.₂₅Ga₀.₇₅N. Interface 2 is the N face, (000-1), of GaN against Al₀.₂₅Ga₀.₇₅N. Added atoms follow the last. A change is an atom's binding energy with the defect, less its own in the clean stack. Places in Å count from the defect's centre, with z across the layers. A size check is what a cell of twice the area, relaxed again, would add to a line's initial-state part, going by the potential at that atom in our DFT code's HSE06. The values don't include it.", "mean_lines_of_the_clean_stack": [{"line": "Ga 2p", "layer": "GaN", "inner_atoms": 48, "of_which_a_hole_counts_in_the_mean": 1, "shift_eV": "the zero", "Ga 2p binding energy from the valence edge of GaN, less that of gaseous GaCl₃ from the vacuum, eV": {"HSE06": -11.14, "r²SCAN": -10.56, "PBEsol": -10.24}, "standard_deviation_of_their_initial_state_shifts_in_PBEsol_eV": 0.02, "slope_of_the_layer's_initial_state_shifts_along_z_in_PBEsol_eV_per_nm": 0.08, "part of the line that is screening by the other layers, in the continuum model, eV": 0.0}, {"line": "N 1s", "layer": "GaN", "inner_atoms": 48, "of_which_a_hole_counts_in_the_mean": 1, "shift_eV": "the zero", "N 1s binding energy from the valence edge of GaN, eV": {"HSE06": 395.25, "r²SCAN": 395.71, "PBEsol": 396.17}, "standard_deviation_of_their_initial_state_shifts_in_PBEsol_eV": 0.02, "slope_of_the_layer's_initial_state_shifts_along_z_in_PBEsol_eV_per_nm": 0.08, "part of the line that is screening by the other layers, in the continuum model, eV": 0.0}, {"line": "Ga 2p", "layer": "Al₀.₂₅Ga₀.₇₅N", "inner_atoms": 36, "of_which_a_hole_counts_in_the_mean": 1, "shift_eV": {"HSE06": 0.1, "r²SCAN": 0.1, "PBEsol": 0.1}, "Ga 2p binding energy from the valence edge of GaN, less that of gaseous GaCl₃ from the vacuum, eV": {"HSE06": -11.04, "r²SCAN": -10.46, "PBEsol": -10.14}, "standard_deviation_of_their_initial_state_shifts_in_PBEsol_eV": 0.02, "slope_of_the_layer's_initial_state_shifts_along_z_in_PBEsol_eV_per_nm": -0.09, "part of the line that is screening by the other layers, in the continuum model, eV": 0.0}, {"line": "N 1s", "layer": "Al₀.₂₅Ga₀.₇₅N", "inner_atoms": 48, "of_which_a_hole_counts_in_the_mean": 1, "shift_eV": {"HSE06": -0.06, "r²SCAN": -0.05, "PBEsol": -0.06}, "N 1s binding energy from the valence edge of GaN, eV": {"HSE06": 395.19, "r²SCAN": 395.66, "PBEsol": 396.1}, "standard_deviation_of_their_initial_state_shifts_in_PBEsol_eV": 0.03, "slope_of_the_layer's_initial_state_shifts_along_z_in_PBEsol_eV_per_nm": -0.09, "part of the line that is screening by the other layers, in the continuum model, eV": 0.0}], "the_same_atoms_in_the_clean_stack": [{"atom": "N77", "place": "6.2 Å into the GaN from interface 2", "bonds_angstrom": {"Ga88": 1.945, "Ga90": 1.945, "Ga81": 1.945, "Ga61": 1.957}, "iao_charge": -0.85, "N 1s shift, eV": {"HSE06": 0.0, "r²SCAN": 0.0, "PBEsol": 0.0}, "parts_of_PBEsol's_shift_eV": {"initial_state": 0.0, "final_state": 0.0}}, {"atom": "Ga81", "place": "6.2 Å into the GaN from interface 1", "bonds_angstrom": {"N77": 1.945, "N73": 1.945, "N69": 1.946, "N97": 1.958}, "iao_charge": 0.85, "Ga 2p shift, eV": {"HSE06": 0.01, "r²SCAN": 0.01, "PBEsol": 0.01}, "parts_of_PBEsol's_shift_eV": {"initial_state": 0.01, "final_state": 0.0}}, {"atom": "Ga61", "place": "4.2 Å into the GaN from interface 2", "bonds_angstrom": {"N33": 1.944, "N40": 1.946, "N42": 1.946, "N77": 1.957}, "iao_charge": 0.85, "Ga 2p shift, eV": {"HSE06": -0.02, "r²SCAN": -0.02, "PBEsol": -0.02}, "parts_of_PBEsol's_shift_eV": {"initial_state": -0.02, "final_state": 0.0}}], "with_the_defect": [{"charge": "+1", "net_spin_moment_mu_B": 0, "Fermi levels at which our DFT code's HSE06 has it lowest of the charges that stayed at the defect, in eV over the valence edge of GaN where that layer comes nearest, in a gap of 3.21 eV": [0.0, 2.86], "place": "5.4 Å into the GaN from interface 2", "new_bonds_angstrom": {"N77–H321": 1.0}, "broken_bonds_angstrom": {"Ga61–N77": 2.96}, "atoms_with_a_hole": [{"atom": "N77", "which": "bonded to the added H", "place": "6.4 Å into the GaN from interface 2", "bonds_angstrom": {"H321": 1.005, "Ga88": 1.954, "Ga90": 1.954, "Ga81": 1.954}, "iao_charge": -0.79, "N 1s shift, eV": {"HSE06": 1.26, "r²SCAN": 1.25, "PBEsol": 1.09}, "parts_of_PBEsol's_shift_eV": {"initial_state": 0.71, "final_state": 0.38}, "change_eV": {"HSE06": 1.27, "r²SCAN": 1.25, "PBEsol": 1.09}, "parts_of_PBEsol's_change_eV": {"initial_state": 0.71, "final_state": 0.38}, "size_check_eV": 0.03}, {"atom": "Ga81", "which": "2.4 Å from the defect's centre", "place": "6.1 Å into the GaN from interface 1", "bonds_angstrom": {"N97": 1.93, "N69": 1.936, "N73": 1.936, "N77": 1.954}, "iao_charge": 0.87, "Ga 2p shift, eV": {"HSE06": 0.42, "r²SCAN": 0.4, "PBEsol": 0.37}, "parts_of_PBEsol's_shift_eV": {"initial_state": 0.36, "final_state": 0.01}, "change_eV": {"HSE06": 0.41, "r²SCAN": 0.39, "PBEsol": 0.36}, "parts_of_PBEsol's_change_eV": {"initial_state": 0.35, "final_state": 0.01}, "size_check_eV": 0.03}, {"atom": "Ga61", "which": "2.0 Å from the defect's centre", "place": "3.5 Å into the GaN from interface 2", "bonds_angstrom": {"N40": 1.88, "N42": 1.88, "N33": 1.881}, "bond_angles_degrees": [120, 120, 120], "iao_charge": 0.86, "Ga 2p shift, eV": {"HSE06": 1.13, "r²SCAN": 1.08, "PBEsol": 1.03}, "parts_of_PBEsol's_shift_eV": {"initial_state": 1.16, "final_state": -0.13}, "change_eV": {"HSE06": 1.15, "r²SCAN": 1.1, "PBEsol": 1.05}, "parts_of_PBEsol's_change_eV": {"initial_state": 1.18, "final_state": -0.13}, "size_check_eV": 0.03}], "near_atoms_angstrom": {"H321": [0.0, 0.0, 0.0], "N77": [-0.02, 0.01, 1.0], "Ga61": [-0.03, 0.02, -1.95], "Ga81": [1.63, -0.94, 1.46], "Ga90": [-1.67, -0.94, 1.45], "Ga88": [-0.02, 1.91, 1.45], "N33": [1.6, -0.92, -1.9], "N42": [-1.65, -0.93, -1.91], "N40": [-0.02, 1.9, -1.91], "N69": [3.16, 0.01, 0.75], "N73": [1.57, -2.74, 0.75], "N66": [-1.61, -2.74, 0.75], "N68": [1.57, 2.77, 0.75], "N70": [-3.2, 0.01, 0.75], "N76": [-1.61, 2.77, 0.75], "Ga57": [1.57, -2.75, -1.21], "Ga53": [3.17, 0.02, -1.21]}, "PBEsol's initial-state changes of the near atoms' lines, with no hole, eV": {"N77 1s": 0.71, "Ga61 2p": 1.18, "Ga81 2p": 0.35, "Ga90 2p": 0.35, "Ga88 2p": 0.35, "N33 1s": 0.57, "N42 1s": 0.56, "N40 1s": 0.56, "N69 1s": 0.32, "N73 1s": 0.32, "N66 1s": 0.32, "N68 1s": 0.32, "N70 1s": 0.32, "N76 1s": 0.32, "Ga57 2p": 0.33, "Ga53 2p": 0.33}}, {"charge": "−1", "net_spin_moment_mu_B": 0, "Fermi levels at which our DFT code's HSE06 has it lowest of the charges that stayed at the defect, in eV over the valence edge of GaN where that layer comes nearest, in a gap of 3.21 eV": [2.87, 3.21], "place": "5.5 Å into the GaN from interface 1", "new_bonds_angstrom": {"Ga81–H321": 1.83, "Ga88–H321": 1.84, "Ga96–H321": 1.84}, "atoms_with_a_hole": [{"atom": "N77", "which": "2.4 Å from the defect's centre", "place": "6.1 Å into the GaN from interface 2", "bonds_angstrom": {"Ga90": 1.905, "Ga61": 1.915, "Ga88": 1.97, "Ga81": 1.971}, "iao_charge": -0.87, "N 1s shift, eV": {"HSE06": -0.81, "r²SCAN": -0.79, "PBEsol": -0.75}, "parts_of_PBEsol's_shift_eV": {"initial_state": -0.72, "final_state": -0.03}, "change_eV": {"HSE06": -0.81, "r²SCAN": -0.79, "PBEsol": -0.75}, "parts_of_PBEsol's_change_eV": {"initial_state": -0.72, "final_state": -0.03}, "size_check_eV": -0.01}, {"atom": "Ga81", "which": "bonded to the added H", "place": "6.1 Å into the GaN from interface 1", "bonds_angstrom": {"H321": 1.83, "N77": 1.971, "N69": 1.971, "N97": 1.993, "N73": 2.027}, "iao_charge": 0.83, "Ga 2p shift, eV": {"HSE06": -0.7, "r²SCAN": -0.7, "PBEsol": -0.67}, "parts_of_PBEsol's_shift_eV": {"initial_state": -0.65, "final_state": -0.02}, "change_eV": {"HSE06": -0.7, "r²SCAN": -0.7, "PBEsol": -0.67}, "parts_of_PBEsol's_change_eV": {"initial_state": -0.65, "final_state": -0.02}, "size_check_eV": -0.01}, {"atom": "Ga61", "which": "3.8 Å from the defect's centre", "place": "4.2 Å into the GaN from interface 2", "bonds_angstrom": {"N77": 1.915, "N33": 1.949, "N42": 1.951, "N40": 1.952}, "iao_charge": 0.85, "Ga 2p shift, eV": {"HSE06": -0.48, "r²SCAN": -0.46, "PBEsol": -0.44}, "parts_of_PBEsol's_shift_eV": {"initial_state": -0.43, "final_state": -0.01}, "change_eV": {"HSE06": -0.46, "r²SCAN": -0.44, "PBEsol": -0.42}, "parts_of_PBEsol's_change_eV": {"initial_state": -0.41, "final_state": -0.01}, "size_check_eV": -0.01}], "near_atoms_angstrom": {"H321": [0.0, 0.0, 0.0], "Ga81": [0.0, -1.71, -0.65], "Ga96": [1.49, 0.86, -0.65], "Ga88": [-1.49, 0.86, -0.65], "N104": [-1.63, 0.94, 1.33], "N112": [1.63, 0.94, 1.33], "N97": [0.0, -1.89, 1.34], "N77": [-1.66, -0.96, -1.39], "N69": [1.66, -0.96, -1.39], "N68": [0.0, 1.93, -1.39], "Ga116": [0.0, 1.83, 1.91], "Ga125": [-1.58, -0.91, 1.91], "Ga117": [1.58, -0.91, 1.91], "Ga89": [3.2, -1.85, -0.7], "Ga90": [-3.2, -1.85, -0.7], "Ga92": [0.0, 3.7, -0.7], "Ga52": [0.0, 1.86, -3.3], "Ga61": [-1.61, -0.92, -3.3]}, "PBEsol's initial-state changes of the near atoms' lines, with no hole, eV": {"Ga81 2p": -0.65, "Ga96 2p": -0.65, "Ga88 2p": -0.64, "N104 1s": -0.49, "N112 1s": -0.49, "N97 1s": -0.49, "N77 1s": -0.72, "N69 1s": -0.72, "N68 1s": -0.71, "Ga116 2p": -0.31, "Ga125 2p": -0.31, "Ga117 2p": -0.31, "Ga89 2p": -0.41, "Ga90 2p": -0.41, "Ga92 2p": -0.4, "Ga52 2p": -0.41}}], "agreement_of_the_functionals_on_the_changes": {"margin": 0.1, "all methods": {"on_each_atom's_sign": {"agree": 6, "disagree": 0}, "on_each_pair's_order": {"agree": 13, "disagree": 0, "too_close_to_tell": 2}}, "r²SCAN against HSE06": {"on_each_atom's_sign": {"agree": 6, "disagree": 0}, "on_each_pair's_order": {"agree": 14, "disagree": 0, "too_close_to_tell": 1}, "mean_difference": -0.00833, "mean_absolute_difference_as_percent_of_the_mean_size": 2.7, "mean_absolute_difference_in_changes_between_atoms_as_percent_of_their_mean_size": 2.9}, "PBEsol against HSE06": {"on_each_atom's_sign": {"agree": 6, "disagree": 0}, "on_each_pair's_order": {"agree": 13, "disagree": 0, "too_close_to_tell": 2}, "mean_difference": -0.0333, "mean_absolute_difference_as_percent_of_the_mean_size": 9.6, "mean_absolute_difference_in_changes_between_atoms_as_percent_of_their_mean_size": 10.1}}, "median minutes for one hole on 32 CPUs, with each functional starting from the last one's orbitals": {"PBEsol": 10.3, "r²SCAN": 7.2, "HSE06": 108.7}, "run_times": ["single points of the ground state in VASP, in PBEsol, then r²SCAN, then HSE06, 3 runs (320 to 321 atoms): 8,160 to 11,616 s each on 32 vCPUs (AMD EPYC).", "single points with a core hole in VASP, in PBEsol, then r²SCAN, then HSE06, 13 runs (320 to 321 atoms): 5,582 to 8,731 s each on 32 vCPUs (AMD EPYC, Intel Xeon)."]}